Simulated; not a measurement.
{"formula": "SrMgHgF6", "space_group": "P-31c", "property": "relaxed structure and formation energy", "method": {"name": "r²SCAN", "program": "dft", "known_error": "On oxides and halides in our tests, it missed measured formation enthalpies by 0.07 eV per atom and volumes by 1% on average. Its competing phases and elements may have used any of our builds. Put on one zero, their energies agreed within 0.13 meV per atom in nine of ten, but about one magnetic run in fifty ended in another state."}, "notes": ["A learned potential took the relaxation's first steps, and DFT finished it. No distortion of lower symmetry was looked for, except any that an order of spins or orbitals brings, so the crystal may be unstable against one.", "The values with spin–orbit coupling rest on a further run, with no atom moved. All the others leave it out.", "The hull is built from a list of measured and predicted phases of these elements, in the same method. Most of those were relaxed by a learned potential and then loosely by DFT, which in a few left the potential's cell as it was.", "Our list of phases has no other structure of this formula, so none was compared.", "The gap of a halide in r²SCAN is typically 25 to 35% too narrow, by our tests.", "With spin–orbit coupling a gap in r²SCAN is usually too narrow, so it needn't be nearer the real one than the gap without."], "values": {"formation_energy_eV_per_atom": -3.168, "energy_above_hull_meV_per_atom": 61, "cohesive_energy_eV_per_atom": 4.2, "band_gap_eV": 3.77, "gap_is_direct": true, "least_direct_gap_eV": 3.77, "density_g_per_cm3": 5.1, "volume_Å3_per_atom": 15.43, "magnetic_order": "none", "formation_energy_with_spin_orbit_eV_per_atom": -3.162, "band_gap_with_spin_orbit_eV": 3.61, "least_direct_gap_with_spin_orbit_eV": 3.61, "dimensions_of_bonding": 3, "is_polar": false, "nearest_neighbours_Å": {"Mg–F": 1.99, "Hg–F": 2.3, "Sr–F": 2.44}, "neighbours": {"Sr": "6 F at 2.44 Å [SrF₆ octahedron]", "Mg": "6 F at 1.99 Å [MgF₆ octahedron]", "Hg": "6 F at 2.30 Å [HgF₆ octahedron, angles 74 to 99°]", "F": "1 Mg at 1.99 Å, 1 Hg at 2.30 Å and 1 Sr at 2.44 Å"}, "shortest_distances_of_other_pairs_Å": {"Mg–Hg": 3.26}, "lowest_mixture_of_other_formulas": [{"formula": "HgF2", "space_group": "Fm-3m", "share_of_atoms": 0.333, "formation_energy_eV_per_atom": -1.614, "structure_is_from": "the Materials Project"}, {"formula": "MgF2", "space_group": "P4_2/mnm", "share_of_atoms": 0.333, "formation_energy_eV_per_atom": -3.835, "structure_is_from": "the Materials Project"}, {"formula": "SrF2", "space_group": "Fm-3m", "share_of_atoms": 0.333, "formation_energy_eV_per_atom": -4.24, "structure_is_from": "the Materials Project"}], "energy_above_that_mixture_meV_per_atom": 61}, "structure": {"cell": {"a": 5.652, "c": 10.036}, "sites": [["Sr", "2b", 0, 0, 0], ["Mg", "2c", "1/3", "2/3", 0.25], ["Hg", "2d", "2/3", "1/3", 0.25], ["F", "12i", 0.0419, 0.3735, 0.1391]], "relaxed_in": "r²SCAN", "before_relaxation": {"source": "a calculated one from the Alexandria database", "space_group": "P-31c", "cell": {"a": 5.727, "c": 10.199}, "sites": [["Sr", "2b", 0, 0, 0], ["Mg", "2c", "1/3", "2/3", 0.25], ["Hg", "2d", "2/3", "1/3", 0.25], ["F", "12i", 0.0422, 0.3725, 0.1388]]}}, "notes_on_the_results": {"notes": ["Through its 6 F, Sr shares corners with 6 Mg and 6 Hg. Through its 6 F, Mg shares edges with 3 Hg, and corners with 6 Sr. Through its 6 F, Hg shares edges with 3 Mg, and corners with 6 Sr.", "The formation energy is relative to fcc Sr (ferromagnetic in r²SCAN, unlike the real metal; the moments lower that metal by about 8 meV per Sr atom), hcp Mg, solid Hg and F₂ molecules.", "No moments survive from a start with parallel spins.", "The band gap is direct, at Γ."]}, "run_times": {"relaxation_and_ground_state": ["The learned potential PET-MAD, first guess at the structure, which DFT may not use (18 atoms): 17 s on 4 vCPUs (AMD EPYC).", "r²SCAN single point, 3 runs (18 atoms): from 10 s (32 k-points) to 21 s (196 k-points) on 4 vCPUs (Intel Xeon), summing to 47 s.", "r²SCAN relaxation (18 atoms, 48 k-points, 6 steps): 17 s on 4 vCPUs (Intel Xeon).", "r²SCAN single point with band energies, 2 runs (18 atoms, 48 k-points): 12 s (bands at 3 k-points) and 24 s (bands at 35 k-points) on 4 vCPUs (Intel Xeon).", "r²SCAN+SOC single point with band energies, 2 runs (18 atoms, 32 k-points): 15 s (with a search for the band edges over many further k-points) and 18 s (bands at 7 k-points) on 16 vCPUs (Intel Xeon).", "Together these used 17 vCPU-minutes."]}}